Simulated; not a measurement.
{"property": "capture of carriers at a defect's level", "host": "β-Ga₂O₃", "formula": "Ga2O3", "space_group": "C2/m", "defect": "F on a site of O next to Zn on a site of Ga", "symbol": "F_O–Zn_Ga", "level": "(+1/0)", "lies_on": "site 1 of Ga's 2 kinds (4 O at a mean 1.84 Å in the crystal) and site 1 of O's 3 kinds (3 Ga at a mean 1.91 Å in the crystal)", "series": ["Capture at the levels of F_O–Zn_Ga in β-Ga₂O₃", "Capture at the (+1/0) level of F_O in β-Ga₂O₃, alone and with a neighbouring defect", "Capture at the (+1/0) level of Zn_Ga in β-Ga₂O₃, alone and with a neighbouring defect"], "method": "Every value is calculated by DFT, and not measured, in our plane-wave PAW DFT code. Each is under its method's name: the screened hybrid HSE06; DD-r²SCAN, which is r²SCAN with a share of 1/ε∞ = 0.265 of unscreened exact exchange; the middle-range hybrid HISS; or plain r²SCAN, whose gap is too narrow. The cell has 170 sites, on r²SCAN's lattice, with one mean-value k-point and smooth cutoffs centred on 510 eV (HSE06 and HISS) and 570 eV (DD-r²SCAN and r²SCAN). Each charge's start came from a search of many sites, shapes and spins in r²SCAN and HSE06, on an earlier build. HSE06 relaxed those starts. To find two states that a downhill path joins, one charge's structure is then given the other charge and relaxed. Each method relaxed both states at those spins, and followed each along the line through the minima, with closed shells kept unpolarised. Lower electronic states were searched for at both minima's structures, and not at the other points. The points take a looser SCF tolerance than the default, which moved a test's energy by under 0.2 meV. Where the carrier leaves its orbital on the defect, the difference of the two curves is extended as a straight line. Levels have Kumagai and Oba's correction (Phys. Rev. B 89, 195205), and count from that method's own band edges. The ions beyond the cell are added, as a second vibration that a point charge displaces, to the relaxation energies, Huang–Rhys factors, light, barriers and cross-sections. Cross-sections follow Alkauskas, Yan and Van de Walle (Phys. Rev. B 90, 075202), on each method's anharmonic curves. All take HSE06's electron–phonon coupling with the bands within 26 meV of the edge, uncorrected for the cell's charge, and a point charge's Sommerfeld factor at HSE06's harmonic mean mass. That analysis is by our own code. There is no spin–orbit coupling, dispersion term, vibrational entropy or narrowing of the gap by vibrations.", "lab_check": {"result": "This kind missed most of the marks that were set before it was compared with measurements. Only its levels passed. The figures are HSE06's, mostly for Si, Ge and GaN, and no gate oxide or silicon nitride was checked.", "levels": "Passed in HSE06 and DD-r²SCAN, and missed in the other two. 55 of 57 were found, and missed by 0.13 eV on average (10% of the gap), and by up to 0.67. DD-r²SCAN's missed by 0.13, HISS's by 0.18 and r²SCAN's by 0.28. Differences within a host missed by 0.14 eV, which is 90% of their mean size, though those over 0.2 eV had the right sign in 93% of pairs. The only three in oxides (Ga₂O₃ and ZnO) were all about 0.4 eV too shallow (34 to 71% of their depth). HSE06's gaps of GaN and AlN are 8% too narrow, and the other hybrids' 5 to 16% too wide. Oxides' gaps may be further off.", "relaxation_energies": "Missed. 20 were too large by 0.17 eV on average (53% of the measured mean), as an offset and not a factor, and the other hybrids' were larger still. In GaN about 0.07 eV of that comes from how the measured ones are defined. Changes within a host were good to 28%, and those over 0.1 eV had the right sign in 96% of pairs. Ten phonon energies were 37% too low, largely as they leave out the ions beyond the cell.", "light": "Missed. All 16 energies were too low, by 0.45 eV on average (17%; DD-r²SCAN's missed by 12% and HISS's by 11%) and by up to 1.3 in ZnO, though changes over 0.2 eV within a host all had the right sign. Ten widths in GaN were within 11% on average, but their order was unreliable.", "cross_sections": "Missed badly. 30 of 44 got a value. The 16 that release under three times their relaxation energy were off by a median factor of 10, and by up to 10⁵. The other 14 were off by a median factor of about 6,000, and by up to 10¹⁰ or more, nearly all too low, as were all 7 at attractive centres.", "barriers": "Missed. The cross-sections' own had a value for only 11, which missed by 0.02 eV on average, or as much as their size. Of the 16 classical barriers on the curves, 8 were under 0.1 eV, and the rest were 0.12 to 2.3 eV. So a high barrier or a small cross-section here doesn't show that the real capture is slow."}, "known_error": "A random sample, of 69 levels of 25 defects, was repeated in HSE06 in a cell about twice as large, at one k-point. In gaps over 2 eV the levels moved by 0.3% of the gap on average, the relaxation energies by 1.5% of their mean and the barriers by 5% of theirs. In narrower gaps those were 1.3%, 7% and 27%, the last mostly in a few cases. Cross-sections typically moved under twofold, but at worst by over 10⁵ (in Ge). By the later, fuller set of those repeats, about one in nine distances between the minima, and one in seven Huang–Rhys factors, moved by 10% or more. Searching 26 crossings in all coordinates changed their barriers by about 20% of their mean, and lowered 5 by over 0.1 eV. In a small cell, VASP's HSE06 repeated 172 sums of the two relaxation energies to 0.3% of their mean in the wider gaps, and to 0.5% in the narrower. In one more it ended in another electronic state, and was 55% higher. A barrier that rests on an extended curve is rough. Searching 61 defects again, with three times the random moves, found a lower state at 7 of their 183 stable charges (4%).", "definitions": "Q is the mass-weighted distance along the straight line from the higher charge's minimum (x = 0) to the lower's (x = 1). A charge's relaxation energy is its energy at the other's structure above its own minimum. Its phonon energy is from the cell's curvature along Q about that minimum, and its Huang–Rhys factor counts the phonons in its relaxation. A barrier on the curves is the least classical energy at which the two states meet, with the carrier at its band's edge. Tunnelling or a crossing off the line can make a real activation energy far lower, and a repulsive centre's field adds to it. Marcus's is (released − λ)²/4λ, for the mean relaxation energy λ, where the two are within twofold. A capture is inverted if it releases more than the final charge's relaxation energy. Light's energies are vertical ones, between the level and that band's edge. They're given where they lie in the gap and both charges keep the carrier on the defect, and don't show that it glows. A width is at half height, for a Gaussian. It takes one vibration along the line for all those in the cell, and so is narrower than they would give wherever soft and stiff ones both take part. A cross-section is for direct capture by many phonons alone, into one final structure, and is the coefficient over √(3kT/m), with the density-of-states mass. It leaves out capture through excited or hydrogen-like states, other vibrations, Auger capture and light, so a real one can be far larger. The carrier is taken to be in its band, though many oxides trap holes by themselves. A host's atom between the sites, with an empty site beside it, has sometimes just swung aside by about 1 Å, with its bonds whole. A small v is a vacancy.", "notes_with_values_in_HSE06_unless_they_name_another_method": ["In this host HSE06 traps a hole with no defect, about 0.24 eV from its band's edge. So a defect binds one only by as much as its level is deeper than that.", "Some of these results are doubtful; see the notes after them."], "band_gap_eV": {"HSE06": 4.21, "DD-r²SCAN": 5.54, "HISS": 5.39, "r²SCAN": 3.02}, "level_above_valence_band_eV": {"HSE06": 0.55, "DD-r²SCAN": 1.28, "HISS": 1.08, "r²SCAN": -0.04}, "distance_between_the_minima_u½Å": {"HSE06": 2.47, "DD-r²SCAN": 2.68, "HISS": 2.77, "r²SCAN": 0.92}, "longest_move_of_an_atom_Å": {"HSE06": 0.24, "DD-r²SCAN": 0.19, "HISS": 0.18, "r²SCAN": 0.05}, "part_of_each_relaxation_energy_from_ions_beyond_the_cell_eV": 0.3, "states": [{"charge": 1, "net_spin_μB": 1, "structure_in_HSE06": "One F lies on a 3-fold site of O, with 1 Zn at 2.02 Å, 2 Ga at 2.07 to 2.09 Å and 1 O at 2.58 Å. One Zn lies on a 4-fold site of Ga, with 3 O at 1.86 to 1.96 Å and 1 F at 2.02 Å. Those two atoms are 2.02 Å apart.", "relaxation_is_a_rough_one_from_an_extended_curve_in": "HSE06 and r²SCAN", "relaxation_energy_eV": {"HSE06": 0.97, "DD-r²SCAN": 1.18, "HISS": 1.27, "r²SCAN": 0.39}, "phonon_energy_meV": {"HSE06": 34, "DD-r²SCAN": 33, "HISS": 32, "r²SCAN": 30}, "Huang_Rhys_factor": {"HSE06": 24.0, "DD-r²SCAN": 31.0, "HISS": 34.0, "r²SCAN": 7.0}}, {"charge": 0, "net_spin_μB": 0, "structure_in_HSE06": "One F lies on a 3-fold site of O, with 2 Ga at 2.06 Å, 1 Zn at 2.10 Å and 1 O at 2.57 Å. One Zn lies on a 4-fold site of Ga, with 3 O at 1.87 to 1.90 Å and 1 F at 2.10 Å. Those two atoms are 2.10 Å apart.", "relaxation_energy_eV": {"HSE06": 1.38, "DD-r²SCAN": 1.44, "HISS": 1.5, "r²SCAN": 0.45}, "phonon_energy_meV": {"HSE06": 38, "DD-r²SCAN": 38, "HISS": 38, "r²SCAN": 40}, "Huang_Rhys_factor": {"HSE06": 33.0, "DD-r²SCAN": 34.0, "HISS": 35.0, "r²SCAN": 7.7}}], "electron_capture": {"reaction": "F_O–Zn_Ga(+1) + e⁻ → F_O–Zn_Ga(0)", "centre": "attractive", "energy_released_eV": {"HSE06": 3.66, "DD-r²SCAN": 4.26, "HISS": 4.31, "r²SCAN": 3.06}, "barrier_rests_on_an_extended_curve_in": "r²SCAN", "barrier_on_the_curves_eV": {"r²SCAN": "over 2.5"}, "Marcus's_barrier_eV": {"HSE06": 1.31, "DD-r²SCAN": 1.66, "HISS": 1.55, "r²SCAN": "over 2.5"}, "emitted_light_eV": {"HSE06": 2.28, "DD-r²SCAN": 2.82, "HISS": 2.82, "r²SCAN": 2.61}, "its_width_at_0_K_eV": {"HSE06": 0.64, "DD-r²SCAN": 0.61, "HISS": 0.61, "r²SCAN": 0.42}, "absorbed_light_that_frees_the_carrier_eV": {"DD-r²SCAN": 5.44}, "doubts_on_the_cross_section": "An attractive centre often captures much faster through its hydrogen-like states.", "direct_multiphonon_cross_section_at_300_K_cm²": {"HSE06": 8.6e-24, "DD-r²SCAN": "under 1e-24", "HISS": "under 1e-24", "r²SCAN": "under 1e-24"}, "in_HSE06": {"coupling_eV_per_u½Å": 0.0047, "coupling_taken_at": "F_O–Zn_Ga(+1)", "Sommerfeld_factor_at_300_K": 7.7, "coefficient_at_300_K_cm³_per_s": 1.9e-16, "cross_section_cm²": {"150 K": "under 1e-24", "450 K": 1.9e-22}, "its_activation_energy_near_300_K_eV": 0.19}}, "hole_capture": {"reaction": "F_O–Zn_Ga(0) + h⁺ → F_O–Zn_Ga(+1)", "centre": "neutral", "energy_released_eV": {"HSE06": 0.55, "DD-r²SCAN": 1.28, "HISS": 1.08, "r²SCAN": -0.04}, "barrier_rests_on_an_extended_curve_in": "HSE06, DD-r²SCAN and r²SCAN", "barrier_on_the_curves_eV": {"HSE06": 0.06, "DD-r²SCAN": 0.0, "HISS": 0.01}, "Marcus's_barrier_eV": {"HSE06": 0.08, "DD-r²SCAN": 0.0, "HISS": 0.02, "r²SCAN": 0.13}, "emitted_light_eV": {"DD-r²SCAN": 0.1}, "absorbed_light_that_frees_the_carrier_eV": {"HSE06": 1.93, "DD-r²SCAN": 2.72, "HISS": 2.57, "r²SCAN": 0.41}, "doubts_on_the_cross_section": "A value over 1.1e-14 cm² passes what s-wave scattering allows at 300 K, so it only shows that the capture is very fast.", "direct_multiphonon_cross_section_at_300_K_cm²": {"HSE06": 2.5e-15, "DD-r²SCAN": 2.2e-14, "HISS": 1.6e-14, "r²SCAN": 2.7e-17}, "its_range_among_the_hybrids_in_decades": 0.9, "in_HSE06": {"coupling_eV_per_u½Å": 0.026, "coupling_taken_at": "F_O–Zn_Ga(+1)", "Sommerfeld_factor_at_300_K": 1.0, "coefficient_at_300_K_cm³_per_s": 1.5e-08, "cross_section_cm²": {"150 K": 2.4e-15, "450 K": 2.7e-15}, "its_activation_energy_near_300_K_eV": 0.01}}, "agreement_between_methods": {"the_level_lies": {"in the gap's lower half": "HSE06, DD-r²SCAN and HISS", "outside the gap": "r²SCAN"}, "the_lower_barrier_on_the_curves_is": {"the hole's": "HSE06, DD-r²SCAN, HISS and r²SCAN"}, "the_electron's_capture_is": {"inverted": "HSE06, DD-r²SCAN, HISS and r²SCAN"}, "the_hole's_capture_is": {"not inverted": "HSE06, HISS and r²SCAN", "inverted": "DD-r²SCAN"}, "range_of_λ_among_the_hybrids_as_percent_of_its_mean": 16}, "atoms_in_HSE06": {"orbital_that_takes_the_carrier": "By Löwdin's projections at x = 0.5 and one k-point, which can make like atoms differ, it has 58% on O3 (mostly p) and 21% on O4 (mostly p), and 3% on the half of the atoms that is furthest from the defect.", "bonds_and_near_distances_that_change_most_Å_from_+1_to_0": ["O3–O4 2.40 → 2.84", "Ga5–O3 2.034 → 1.882", "O3–Ga3 1.903 → 1.804", "O3–Zn1 1.957 → 1.872", "Ga4–O4 2.035 → 1.952", "F1–Zn1 2.025 → 2.101", "Ga5–O6 1.944 → 2.005"], "columns": "atom | place at x = 0, in Å from the defect's middle | move to x = 1, in Å | moments at x = 0 and 1, in μB | Bader charges likewise", "nearest_atoms": ["F1 | 0.23 0.04 0.99 | 0.00 -0.02 0.02 | 0.00 0.00 | -0.80 -0.81", "Zn1 | -0.23 -0.04 -0.99 | -0.08 0.07 -0.04 | 0.01 0.00 | 1.38 1.36", "O1 | -1.28 -1.57 -1.06 | 0.00 0.00 0.00 | 0.00 0.00 | -1.32 -1.33", "O3 | -1.21 1.63 -1.25 | -0.07 0.00 0.20 | 0.65 0.00 | -0.90 -1.33", "Ga1 | -0.14 1.62 2.27 | -0.01 0.00 -0.02 | 0.00 0.00 | 2.07 2.06", "Ga2 | -0.15 -1.58 2.25 | 0.01 0.01 -0.01 | 0.00 0.00 | 2.06 2.07", "Ga3 | -0.15 3.13 -0.78 | -0.08 -0.07 0.00 | 0.01 0.00 | 1.98 1.98", "O5 | -3.44 0.05 -0.26 | -0.06 -0.02 0.02 | 0.01 0.00 | -1.33 -1.34", "Ga4 | 1.35 1.53 -3.50 | -0.05 0.00 -0.02 | 0.00 0.00 | 2.05 2.05", "Ga5 | -3.23 1.55 -1.44 | 0.10 0.01 0.05 | 0.01 0.00 | 2.05 2.05", "O6 | -5.07 1.55 -2.09 | 0.05 0.00 0.00 | 0.00 0.00 | -1.35 -1.34"]}, "curves_in_HSE06": {"columns": "x | Q in u½Å | the cell's energy in eV above its own minimum, of F_O–Zn_Ga(+1) | of F_O–Zn_Ga(0). Brackets mark a point that the curve leaves out, as one charge's electrons are changing their state there or before it, and a dash one that wasn't obtained.", "points": ["-1.50 | -3.70 | 2.647 | (7.220)", "-1.16 | -2.86 | 1.440 | 5.527", "-0.80 | -1.97 | 0.629 | 3.750", "-0.42 | -1.04 | 0.162 | 2.259", "0.00 | 0.00 | 0.000 | 1.083", "0.25 | 0.62 | 0.050 | 0.600", "0.50 | 1.23 | 0.190 | 0.263", "0.75 | 1.85 | 0.393 | 0.065", "1.00 | 2.47 | (0.568) | 0.000", "1.37 | 3.37 | (0.755) | 0.136", "1.77 | 4.37 | – | 0.596", "2.18 | 5.39 | – | 1.397", "2.62 | 6.47 | – | 2.596"]}, "host_crystal": {"primitive_cell_Å": ["0.0000 3.0398 0.0000", "-1.3888 0.0000 5.6410", "6.1283 -1.5199 0.0022"], "supercell_matrix": [[-2, -2, -1], [-4, 1, 0], [1, -1, -2]], "nearest_image_Å": 12.6, "means_over_directions_in_r²SCAN": {"optical_permittivity": 3.78, "static_permittivity": 11.0, "mean_longitudinal_optical_phonon_meV": 80}, "masses_of_one_band_and_valley_in_HSE06": {"electron": {"density_of_states": 0.27, "harmonic_mean": 0.27}, "hole": {"density_of_states": 3.7, "harmonic_mean": 3.6}}}, "notes_on_the_results": {"notes_with_values_in_HSE06_unless_they_name_another_method": ["In r²SCAN the level lies outside the gap, so one of the two charges would give up its carrier to a band."]}, "run_times": ["HSE06 relaxation and search for lower electronic states in our DFT code, 3 runs (170 atoms): 20 to 35 s each on one H100.", "HSE06 in our DFT code: both charges' relaxations, the points of both curves, and the searches for lower electronic states (170 atoms): 195 s on one H100.", "HSE06 relaxation of the perfect supercell, and band edges in the primitive cell, in our DFT code (170 atoms): 19 s on one H200.", "HSE06 electron–phonon couplings with the band edges in our DFT code (170 atoms): 159 s on one H100.", "DD-r²SCAN in our DFT code: both charges' relaxations, the points of both curves, and the searches for lower electronic states (170 atoms): 268 s on one H100.", "DD-r²SCAN relaxation of the perfect supercell, and band edges in the primitive cell, in our DFT code (170 atoms): 23 s on one H200.", "HISS in our DFT code: both charges' relaxations, the points of both curves, and the searches for lower electronic states (170 atoms): 248 s on one H100.", "HISS relaxation of the perfect supercell, and band edges in the primitive cell, in our DFT code (170 atoms): 51 s on one H200.", "r²SCAN in our DFT code: both charges' relaxations, the points of both curves, and the searches for lower electronic states (170 atoms): 1,337 s on 32 vCPUs (Intel Xeon Platinum 8488C).", "r²SCAN relaxation of the perfect supercell, and band edges in the primitive cell, in our DFT code (170 atoms): 30 s on 32 vCPUs (AMD EPYC)."]}